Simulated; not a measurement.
{"series": "Capture at the (+1/0) level of Si_C in 4H-SiC, alone and with a neighbouring defect", "what_changes": "the neighbour", "about": "These values are gathered from the members' own records, and the series may have further members that aren't given here. A pair of members is compared in the methods that have both. The methods disagree on it if two put it in opposite orders, each by more than any stated margin, and it's otherwise too close to tell if one is within that margin. Signs are counted likewise. A percentage is null where the mean size is within the margin. Agreement between methods doesn't show that they're right.", "quantities": [{"quantity": "the level above the valence band, in eV", "methods_and_checks": ["DFT, in supercells of 120 to 224 sites, with the screened hybrid HSE06, r²SCAN with 1/ε∞ of exact exchange (DD-r²SCAN), the middle-range hybrid HISS and plain r²SCAN. Each has its own band edges and its own curves, along the line between the two charges' minima. A small v is a vacancy. HSE06's levels passed their lab check, missing 55 measured ones, mostly in Si, Ge and GaN, by 0.13 eV on average (10% of the gap), while HISS's and r²SCAN's failed it. HSE06's differences within a host missed by 0.14 eV, nearly their own mean size, its only three in oxides were about 0.4 eV too shallow, and no gate oxide or silicon nitride was checked."], "members": [{"member": "Si_C", "note": "It lies on the quasi-cubic site of C.", "HSE06": 0.3, "HISS": 0.45, "r²SCAN": 0.06}, {"member": "Si_C–v_C", "note": "It lies on the hexagonal site of C and the quasi-cubic site of C. Its own record has further notes.", "DD-r²SCAN": 1.48, "HISS": 1.58, "r²SCAN": 0.98}, {"member": "B_C–Si_C", "note": "It lies on the quasi-cubic site of C and the quasi-cubic site of C. Its own record has further notes.", "HSE06": 1.01, "DD-r²SCAN": 1.05, "HISS": 1.2, "r²SCAN": 0.6}, {"member": "C_Si–Si_C", "note": "It lies on the hexagonal site of C and the quasi-cubic site of Si. Its own record has further notes.", "HSE06": 0.39, "DD-r²SCAN": 0.53, "HISS": 0.56}, {"member": "Si_C–C_i", "note": "It lies on the quasi-cubic site of C. +1 is never the stable charge if another defect of the same atoms counts at +2.", "DD-r²SCAN": 2.03, "HISS": 2.15, "r²SCAN": 1.5}, {"member": "Si_C–O_i", "note": "It lies on the quasi-cubic site of C. +1 is never the stable charge.", "HSE06": 1.09, "DD-r²SCAN": 1.25, "HISS": 1.34}, {"member": "F_C–Si_C", "note": "It lies on the quasi-cubic site of C and the quasi-cubic site of C.", "HSE06": 2.78, "DD-r²SCAN": 2.91, "HISS": 3.18, "r²SCAN": 2.34}, {"member": "Si_C–F_i", "note": "It lies on the hexagonal site of C. 0 is never the stable charge. Its own record has further notes.", "HSE06": 1.88, "DD-r²SCAN": 1.97, "r²SCAN": 1.36}, {"member": "Al_Si–Si_C", "note": "It lies on the quasi-cubic site of C and the quasi-cubic site of Si.", "HSE06": 0.72, "DD-r²SCAN": 0.79, "HISS": 0.87, "r²SCAN": 0.38}, {"member": "S_C–Si_C", "note": "It lies on the hexagonal site of C and the quasi-cubic site of C. Its own record has further notes.", "HSE06": 2.76, "DD-r²SCAN": 2.95, "HISS": 3.17, "r²SCAN": 2.35}, {"member": "Cl_C–Si_C", "note": "It lies on the hexagonal site of C and the quasi-cubic site of C. Its own record has further notes.", "HSE06": 2.61, "DD-r²SCAN": 2.67, "HISS": 2.94, "r²SCAN": 2.13}, {"member": "Si_C–Ti_Si", "note": "It lies on the quasi-cubic site of C and the quasi-cubic site of Si.", "HSE06": 0.69, "DD-r²SCAN": 0.82, "HISS": 0.9, "r²SCAN": 0.36}, {"member": "Si_C–V_Si", "note": "It lies on the quasi-cubic site of C and the quasi-cubic site of Si.", "HSE06": 1.35, "DD-r²SCAN": 1.47, "HISS": 1.38, "r²SCAN": 1.18}, {"member": "Ga_Si–Si_C", "note": "It lies on the hexagonal site of Si and the quasi-cubic site of C. Its own record has further notes.", "HSE06": 0.62, "DD-r²SCAN": 0.67, "r²SCAN": 0.3}, {"member": "Ge_Si–Si_C", "note": "It lies on the hexagonal site of Si and the quasi-cubic site of C. Its own record has further notes. The search for starts, in HSE06 or r²SCAN, met a state well under its own lowest Ge_Si–Si_C(+1), at this charge or another, in which the host had rearranged further or another defect had formed. That state wasn't taken as a start. The search for starts, in HSE06 or r²SCAN, met a state well under its own lowest Ge_Si–Si_C(0), at this charge or another, in which the host had rearranged further or another defect had formed. That state wasn't taken as a start.", "HSE06": 0.3, "HISS": 0.44, "r²SCAN": 0.06}]}, {"quantity": "the mean of the two charges' relaxation energies, in eV", "methods_and_checks": ["DFT, in supercells of 120 to 224 sites, with the screened hybrid HSE06, r²SCAN with 1/ε∞ of exact exchange (DD-r²SCAN), the middle-range hybrid HISS and plain r²SCAN. Each has its own band edges and its own curves, along the line between the two charges' minima. A small v is a vacancy. These missed their lab check: 20 in HSE06, mostly in GaN, were too large by 0.17 eV on average (53% of their mean), as an offset and not a factor, though changes within a host were good to 28%."], "members": [{"member": "Si_C", "note": "It lies on the quasi-cubic site of C.", "HSE06": 0.34, "DD-r²SCAN": 0.34, "r²SCAN": 0.23}, {"member": "Si_C–v_C", "note": "It lies on the hexagonal site of C and the quasi-cubic site of C. Its own record has further notes.", "HSE06": 0.57, "DD-r²SCAN": 0.59, "HISS": 0.67, "r²SCAN": 0.51}, {"member": "B_C–Si_C", "note": "It lies on the quasi-cubic site of C and the quasi-cubic site of C. Its own record has further notes.", "DD-r²SCAN": 0.62, "r²SCAN": 0.5}, {"member": "C_Si–Si_C", "note": "It lies on the hexagonal site of C and the quasi-cubic site of Si. Its own record has further notes.", "HSE06": 0.37, "DD-r²SCAN": 0.38, "HISS": 0.45}, {"member": "Si_C–C_i", "note": "It lies on the quasi-cubic site of C. +1 is never the stable charge if another defect of the same atoms counts at +2.", "HSE06": 0.35, "DD-r²SCAN": 0.36, "HISS": 0.4, "r²SCAN": 0.33}, {"member": "Si_C–O_i", "note": "It lies on the quasi-cubic site of C. +1 is never the stable charge.", "HSE06": 0.77, "DD-r²SCAN": 0.8, "HISS": 0.87, "r²SCAN": 0.7}, {"member": "F_C–Si_C", "note": "It lies on the quasi-cubic site of C and the quasi-cubic site of C. HSE06's, DD-r²SCAN's, HISS's and r²SCAN's rest on an extended curve.", "HSE06": 0.7, "DD-r²SCAN": 0.8, "HISS": 0.86, "r²SCAN": 0.67}, {"member": "Si_C–F_i", "note": "It lies on the hexagonal site of C. 0 is never the stable charge. Its own record has further notes. HSE06's, DD-r²SCAN's, HISS's and r²SCAN's rest on an extended curve."}, {"member": "Al_Si–Si_C", "note": "It lies on the quasi-cubic site of C and the quasi-cubic site of Si.", "HSE06": 0.48, "DD-r²SCAN": 0.47, "r²SCAN": 0.4}, {"member": "S_C–Si_C", "note": "It lies on the hexagonal site of C and the quasi-cubic site of C. Its own record has further notes.", "HSE06": 0.44, "DD-r²SCAN": 0.49, "HISS": 0.55, "r²SCAN": 0.38}, {"member": "Cl_C–Si_C", "note": "It lies on the hexagonal site of C and the quasi-cubic site of C. Its own record has further notes.", "HSE06": 0.51, "DD-r²SCAN": 0.61, "r²SCAN": 0.46}, {"member": "Si_C–Ti_Si", "note": "It lies on the quasi-cubic site of C and the quasi-cubic site of Si.", "HSE06": 0.44, "DD-r²SCAN": 0.46, "HISS": 0.51, "r²SCAN": 0.4}, {"member": "Si_C–V_Si", "note": "It lies on the quasi-cubic site of C and the quasi-cubic site of Si.", "HSE06": 0.36, "DD-r²SCAN": 0.36}, {"member": "Ga_Si–Si_C", "note": "It lies on the hexagonal site of Si and the quasi-cubic site of C. Its own record has further notes.", "HSE06": 0.36, "DD-r²SCAN": 0.34}, {"member": "Ge_Si–Si_C", "note": "It lies on the hexagonal site of Si and the quasi-cubic site of C. Its own record has further notes.", "HSE06": 0.33, "DD-r²SCAN": 0.33, "HISS": 0.4, "r²SCAN": 0.23}]}, {"quantity": "the classical barrier to capturing an electron, in eV, where the level is in the gap and the curves give one under 2.5", "methods_and_checks": ["DFT, in supercells of 120 to 224 sites, with the screened hybrid HSE06, r²SCAN with 1/ε∞ of exact exchange (DD-r²SCAN), the middle-range hybrid HISS and plain r²SCAN. Each has its own band edges and its own curves, along the line between the two charges' minima. A small v is a vacancy. These missed their lab check: half of 16 in HSE06 were 0.12 to 2.3 eV where the measured activation energy is under 0.09, so a high one doesn't show that the real capture is slow."], "members": [{"member": "Si_C", "note": "It lies on the quasi-cubic site of C. HSE06's is over 2.5."}, {"member": "Si_C–v_C", "note": "It lies on the hexagonal site of C and the quasi-cubic site of C. Its own record has further notes."}, {"member": "B_C–Si_C", "note": "It lies on the quasi-cubic site of C and the quasi-cubic site of C. Its own record has further notes. HSE06's is not found, as the level stops moving. DD-r²SCAN's and r²SCAN's rest on an extended curve."}, {"member": "C_Si–Si_C", "note": "It lies on the hexagonal site of C and the quasi-cubic site of Si. Its own record has further notes. HSE06's is over 2.5."}, {"member": "Si_C–C_i", "note": "It lies on the quasi-cubic site of C. +1 is never the stable charge if another defect of the same atoms counts at +2."}, {"member": "Si_C–O_i", "note": "It lies on the quasi-cubic site of C. +1 is never the stable charge."}, {"member": "F_C–Si_C", "note": "It lies on the quasi-cubic site of C and the quasi-cubic site of C. HSE06's, DD-r²SCAN's, HISS's and r²SCAN's rest on an extended curve.", "HSE06": 0.04, "DD-r²SCAN": 0.01, "HISS": 0.04, "r²SCAN": 0.06}, {"member": "Si_C–F_i", "note": "It lies on the hexagonal site of C. 0 is never the stable charge. Its own record has further notes. HSE06's, DD-r²SCAN's, HISS's and r²SCAN's rest on an extended curve.", "DD-r²SCAN": 0.09, "HISS": 0.0}, {"member": "Al_Si–Si_C", "note": "It lies on the quasi-cubic site of C and the quasi-cubic site of Si. HSE06's is over 2.5."}, {"member": "S_C–Si_C", "note": "It lies on the hexagonal site of C and the quasi-cubic site of C. Its own record has further notes. HSE06's, DD-r²SCAN's and HISS's rest on an extended curve.", "HSE06": 0.0, "DD-r²SCAN": 0.03, "HISS": 0.01, "r²SCAN": 0.0}, {"member": "Cl_C–Si_C", "note": "It lies on the hexagonal site of C and the quasi-cubic site of C. Its own record has further notes. HSE06's, DD-r²SCAN's, HISS's and r²SCAN's rest on an extended curve.", "HSE06": 0.0, "DD-r²SCAN": 0.02, "HISS": 0.0, "r²SCAN": 0.0}, {"member": "Si_C–Ti_Si", "note": "It lies on the quasi-cubic site of C and the quasi-cubic site of Si. HSE06's is over 2.5."}, {"member": "Si_C–V_Si", "note": "It lies on the quasi-cubic site of C and the quasi-cubic site of Si. HSE06's, DD-r²SCAN's, HISS's and r²SCAN's rest on an extended curve."}, {"member": "Ga_Si–Si_C", "note": "It lies on the hexagonal site of Si and the quasi-cubic site of C. Its own record has further notes."}, {"member": "Ge_Si–Si_C", "note": "It lies on the hexagonal site of Si and the quasi-cubic site of C. Its own record has further notes. HSE06's is over 2.5."}]}, {"quantity": "the classical barrier to capturing a hole, in eV, where the level is in the gap and the curves give one under 2.5", "methods_and_checks": ["DFT, in supercells of 120 to 224 sites, with the screened hybrid HSE06, r²SCAN with 1/ε∞ of exact exchange (DD-r²SCAN), the middle-range hybrid HISS and plain r²SCAN. Each has its own band edges and its own curves, along the line between the two charges' minima. A small v is a vacancy. These missed their lab check: half of 16 in HSE06 were 0.12 to 2.3 eV where the measured activation energy is under 0.09, so a high one doesn't show that the real capture is slow."], "members": [{"member": "Si_C", "note": "It lies on the quasi-cubic site of C. DD-r²SCAN's and HISS's rest on an extended curve.", "HSE06": 0.0, "DD-r²SCAN": 0.01, "HISS": 0.0, "r²SCAN": 0.03}, {"member": "Si_C–v_C", "note": "It lies on the hexagonal site of C and the quasi-cubic site of C. Its own record has further notes. HSE06's, DD-r²SCAN's and HISS's rest on an extended curve."}, {"member": "B_C–Si_C", "note": "It lies on the quasi-cubic site of C and the quasi-cubic site of C. Its own record has further notes.", "r²SCAN": 0.04}, {"member": "C_Si–Si_C", "note": "It lies on the hexagonal site of C and the quasi-cubic site of Si. Its own record has further notes. HSE06's, DD-r²SCAN's and HISS's rest on an extended curve.", "HSE06": 0.0, "DD-r²SCAN": 0.03, "HISS": 0.02, "r²SCAN": 0.01}, {"member": "Si_C–C_i", "note": "It lies on the quasi-cubic site of C. +1 is never the stable charge if another defect of the same atoms counts at +2."}, {"member": "Si_C–O_i", "note": "It lies on the quasi-cubic site of C. +1 is never the stable charge. HSE06's, DD-r²SCAN's, HISS's and r²SCAN's rest on an extended curve.", "r²SCAN": 0.01}, {"member": "F_C–Si_C", "note": "It lies on the quasi-cubic site of C and the quasi-cubic site of C. HSE06's is over 2.5."}, {"member": "Si_C–F_i", "note": "It lies on the hexagonal site of C. 0 is never the stable charge. Its own record has further notes.", "r²SCAN": 0.02}, {"member": "Al_Si–Si_C", "note": "It lies on the quasi-cubic site of C and the quasi-cubic site of Si.", "HSE06": 0.05, "DD-r²SCAN": 0.09, "HISS": 0.08, "r²SCAN": 0.0}, {"member": "S_C–Si_C", "note": "It lies on the hexagonal site of C and the quasi-cubic site of C. Its own record has further notes."}, {"member": "Cl_C–Si_C", "note": "It lies on the hexagonal site of C and the quasi-cubic site of C. Its own record has further notes. HSE06's is over 2.5."}, {"member": "Si_C–Ti_Si", "note": "It lies on the quasi-cubic site of C and the quasi-cubic site of Si. HSE06's and DD-r²SCAN's rest on an extended curve.", "HSE06": 0.04, "DD-r²SCAN": 0.08, "HISS": 0.09, "r²SCAN": 0.0}, {"member": "Si_C–V_Si", "note": "It lies on the quasi-cubic site of C and the quasi-cubic site of Si."}, {"member": "Ga_Si–Si_C", "note": "It lies on the hexagonal site of Si and the quasi-cubic site of C. Its own record has further notes.", "HSE06": 0.08, "r²SCAN": 0.0}, {"member": "Ge_Si–Si_C", "note": "It lies on the hexagonal site of Si and the quasi-cubic site of C. Its own record has further notes. DD-r²SCAN's and HISS's rest on an extended curve.", "HSE06": 0.0, "DD-r²SCAN": 0.02, "HISS": 0.0, "r²SCAN": 0.03}]}]}